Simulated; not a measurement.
{"formula": "In6IrO12", "space_group": "R-3", "property": "band gap", "method": {"name": "HSE06, without phonons or spin–orbit coupling", "program": "dft", "known_error": "In our one test on a magnet of a 4d or 5d metal HSE06's gap was about 2 eV wider than the measured one, and in 44 magnetic insulators of 3d metals it missed by 0.7 eV on average."}, "notes": ["Whether the gap is direct is judged in the zone of the magnetic cell, which is twice as large as the crystal's primitive cell and folds its bands.", "Spin–orbit coupling, which is left out, may change this gap.", "The remaining notes are on the crystal's structure and ground state.", "The magnetic orders were compared without spin–orbit coupling, which is strong on Ir, and can change which is lowest.", "r²SCAN can choose the wrong magnetic order, or give one to a crystal that really has none."], "caution": "The crystal's structure or ground state is in some doubt; see the notes after the results.", "structure": {"cell": {"a": 9.477, "c": 8.977}, "sites": [["In", "18f", 0.0367, 0.2514, 0.6459], ["Ir", "3a", 0, 0, 0], ["O", "18f", 0.0224, 0.22, 0.3956], ["O", "18f", 0.0252, 0.1834, 0.8849]], "relaxed_in": "r²SCAN", "starting_structure": "a calculated one from the Alexandria database"}, "values": {"band_gap_eV": 1.88, "gap_type": "indirect, but nearly direct", "least_direct_gap_eV": 1.91, "band_gap_with_spin_orbit_eV": null}, "ground_state": {"method": "r²SCAN", "program": "dft", "energy_above_hull_meV_per_atom": 22, "band_gap_eV": 0.85, "band_gap_with_spin_orbit_eV": 0.68, "magnetic_order": "antiferromagnetic"}, "notes_on_the_results": {"notes": ["HSE06 with spin–orbit coupling isn't set up here for magnets. The change that the coupling makes in r²SCAN would leave a gap of 1.71 eV, but what it does to this partly filled shell there needn't hold in HSE06.", "The remaining notes are on the crystal's structure and ground state.", "The ground state's band edges weren't searched for again with spin–orbit coupling, so its gap with that may be too wide."]}, "run_times": {"this_property": ["HSE06 single point with band energies (38 atoms, 18 k-points, bands at 4 k-points, spin-polarised): 6.2 min on 32 vCPUs (AMD EPYC)."]}}